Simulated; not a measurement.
{"formula": "RhIn3", "space_group": "P4_2/mnm", "property": "Seebeck coefficient against doping and temperature", "of": {"carriers": "holes"}, "method": {"name": "Boltzmann equation at a constant relaxation time, on HSE06's bands with spin–orbit coupling, as our own script fitted them to its levels and r²SCAN's", "program": "The DFT code and BoltzTraP2 26.3.1", "known_error": "In our tests on five undoped semimetals at 300 K, it had the wrong sign in two, and missed the measured coefficients by 8 to 79 μV/K, while it gave another, Fe₂VAl, a false gap of about 1 eV. In later tests with the DFT code on ScAs and WSi₂, whose bands overlap by over 1 eV, it had the right signs, and missed their small coefficients by up to 7 μV/K. Our only test on a doped crystal whose bands overlap by over 0.1 eV in r²SCAN was Cu₃SbSe₄, which is really a semiconductor, and there it missed measured coefficients by up to 370 μV/K."}, "notes": ["Each mass is that of one parabolic band with as many holes and the same conductivity or Seebeck coefficient. Those are of the holes alone, and count the undoped crystal's own among them.", "The values without an axis are for grains of all orientations side by side.", "While one sign of carrier conducts, the coefficient depends on how the relaxation time changes with energy, and not on its length. The second set of values has scattering in proportion to the density of states, which in doped crystals missed measurements by more, nearly always falling short, and sometimes had the wrong sign. Among undoped semimetals it had the measured sign in CoSi, NbP, NbAs, TaAs and ScAs, but on r²SCAN's bands not in Fe₂VAl.", "Doping only moves the Fermi level in the static crystal's bands, which is crude at 10²¹ per cm³. Phonon drag and polarons are left out, and whether the crystal can be so doped or so heated isn't calculated."], "caution": "Some of these results are doubtful; see the notes after them.", "values": {"net_doping_per_cm3": [1e+18, 1e+19, 1e+20, 1e+21], "seebeck_coefficient_microvolt_per_K": {"300 K": [-2, -2, -2, -6], "600 K": [-4, -4, -5, -11], "900 K": [-10, -10, -10, -15]}, "seebeck_coefficient_with_scattering_by_density_of_states_microvolt_per_K": {"300 K": [-8, -8, -9, -18], "600 K": [-15, -15, -16, -32], "900 K": [-18, -18, -20, -40]}, "seebeck_coefficient_by_axis_microvolt_per_K": {"a": {"300 K": [-8, -8, -8, -11], "600 K": [-16, -16, -16, -21], "900 K": [-24, -24, -24, -28]}, "c": {"300 K": [6, 6, 6, 1], "600 K": [12, 12, 11, 1], "900 K": [11, 11, 10, 0]}}, "conductivity_over_relaxation_time_1e18_per_ohm_m_s": {"300 K": [160, 160, 150, 140], "600 K": [150, 150, 150, 140], "900 K": [150, 150, 150, 140]}, "conductivity_over_relaxation_time_by_axis_1e18_per_ohm_m_s": {"a": {"300 K": [140, 140, 140, 110], "600 K": [140, 140, 130, 120], "900 K": [140, 140, 130, 120]}, "c": {"300 K": [190, 190, 190, 210], "600 K": [190, 190, 190, 200], "900 K": [180, 180, 190, 190]}}, "undoped_seebeck_coefficient_microvolt_per_K": {"300 K": -2, "600 K": -4, "900 K": -10}, "undoped_seebeck_coefficient_with_scattering_by_density_of_states_microvolt_per_K": {"300 K": -8, "600 K": -15, "900 K": -18}, "undoped_seebeck_coefficient_by_axis_microvolt_per_K": {"a": {"300 K": -8, "600 K": -16, "900 K": -24}, "c": {"300 K": 6, "600 K": 12, "900 K": 11}}, "undoped_conductivity_over_relaxation_time_1e18_per_ohm_m_s": {"300 K": 160, "600 K": 150, "900 K": 150}, "undoped_conductivity_over_relaxation_time_by_axis_1e18_per_ohm_m_s": {"a": {"300 K": 140, "600 K": 140, "900 K": 140}, "c": {"300 K": 190, "600 K": 190, "900 K": 180}}, "undoped_carriers_of_each_sign_per_cm3": {"300 K": 7.3e+20, "600 K": 7.6e+20, "900 K": 8.2e+20}, "fermi_level_below_the_valence_band_top_eV": {"300 K": [0.43, 0.43, 0.45, 0.57], "600 K": [0.43, 0.43, 0.44, 0.56], "900 K": [0.43, 0.43, 0.44, 0.55]}, "conductivity_mass_in_electron_masses": {"300 K": [0.27, 0.27, 0.28, 0.4], "600 K": [0.29, 0.29, 0.3, 0.42], "900 K": [0.33, 0.33, 0.34, 0.46]}, "seebeck_mass_in_electron_masses": {"300 K": [0.5, 0.5, 0.48, 0.32], "600 K": [0.52, 0.52, 0.51, 0.34], "900 K": [0.53, 0.53, 0.52, 0.39]}, "overlap_of_these_bands_eV": 0.93}, "structure": {"cell": {"a": 7.027, "c": 7.189}, "sites": [["Rh", "4f", 0.1561, 0.1561, 0], ["In", "4c", 0, 0.5, 0], ["In", "8j", 0.3485, 0.3485, 0.2579]], "relaxed_in": "r²SCAN", "starting_structure": "a calculated one from the Materials Project"}, "ground_state": {"method": "r²SCAN", "program": "dft", "energy_above_hull_meV_per_atom": 0, "magnetic_order": "none"}, "notes_on_the_results": {"notes": ["The bands are r²SCAN's, corrected by a fit to HSE06's own levels at 48 k-points. Near the edges the fit misses a point that is left out of it by about 16 meV, on average.", "The bands have an overlap of 0.93 eV, against an overlap of 0.76 eV in r²SCAN with spin–orbit coupling. A narrow gap or an overlap can change much with the method, and these results with it.", "Within 0.3 eV of their top, the valence bands have maxima at a point near k = (0.35, 0.35, 0.5) (4 valleys), at A (one valley, 0.15 eV lower) and at a point near k = (0, 0, 0.32) (2 valleys, 0.17 eV lower). Here k is in the reciprocal axes of the conventional cell. Valleys with a barrier of under 15 meV between them count as one.", "BoltzTraP2 interpolated the bands from 609 k-points that symmetry leaves distinct, and misses further points in and around the overlap by about 4 meV.", "If the real crystal has a gap, even HSE06 may leave it too narrow or closed, since the structure was relaxed without one, which can move the bonds that set it.", "The undoped crystal's own electrons and holes change the coefficient by 10 μV/K or more up to 10²¹ per cm³ at 300 K, up to 10²¹ at 600 K and up to 10²¹ at 900 K, and the second set's often at heavier doping and lower temperature too. Those values, of which some even have their sign reversed, hang on the overlap, and on giving electrons and holes the same relaxation time.", "The undoped values hang on the overlap, and the coefficient above all on the assumption that electrons and holes have the same relaxation time.", "No doping that was calculated gives the coefficient the carriers' own sign, so they have no power factor.", "The remaining notes are on the crystal's structure and ground state.", "Learned potentials relaxed some other structures of this formula and put them higher, and DFT didn't calculate them, so one may still be lower."]}, "run_times": {"this_property": ["r²SCAN+SOC single point with band energies, 14 runs (16 atoms, 150 k-points): from 33 s (bands at 6 k-points) to 67 s (bands at 63 k-points) on 16 vCPUs (AMD EPYC), summing to 12 min.", "Gaussian-process model of a hybrid's correction to the bands, 4 runs: 1 to 2 s each on 4 vCPUs (AMD EPYC), summing to 7 s.", "HSE06+SOC single point with band energies, 7 runs (16 atoms, 3×3×3 k-mesh, bands at 6 k-points, light settings): 8.1 to 14 min each on 16 vCPUs, summing to 71 min.", "BoltzTraP2, band interpolation and Boltzmann transport (16 atoms, 18 bands, 609 irreducible k-points): 14 s on 4 vCPUs (AMD EPYC).", "BoltzTraP2, band interpolation and search for valleys (16 atoms, 18 bands, 609 irreducible k-points): 8 s on 4 vCPUs (AMD EPYC).", "Together these used 22 vCPU-hours."]}}